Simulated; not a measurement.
{"formula": "Tl3BiF6", "space_group": "C2/m", "property": "band gap", "method": {"name": "HSE06, without phonons or spin–orbit coupling, but for the values that name the coupling", "program": "dft", "known_error": "In our tests on ten halides of Tl or Pb, HSE06 without spin–orbit coupling missed the measured gap by 0.3 eV on average, either way."}, "notes": ["The change that spin–orbit coupling makes to the gap is from HSE06 made self-consistent with it.", "In our tests on five halides of Tl or Pb, HSE06's gap with the coupling was 0.4 to 1.0 eV narrower than the measured one.", "Coordinates of k are in the reciprocal axes of the conventional cell."], "values": {"band_gap_eV": 3.83, "gap_type": "indirect", "valence_top_at": "Γ", "conduction_bottom_at": "zone-boundary point k = (0.5, 0.5, −0.5)", "least_direct_gap_eV": 4.5, "least_direct_gap_at": "zone-boundary point k = (0.5, 0.5, −0.5)", "band_gap_with_spin_orbit_eV": 3.58, "least_direct_gap_with_spin_orbit_eV": 4.05}, "structure": {"cell": {"a": 11.446, "b": 6.516, "c": 6.945, "beta": 124.82}, "sites": [["Tl", "2a", 0, 0, 0], ["Tl", "4i", 0.2502, 0, 0.7251], ["Bi", "2d", 0, 0.5, 0.5], ["F", "4i", 0.2813, 0, 0.1602], ["F", "8j", 0.08, 0.2576, 0.3658]], "relaxed_in": "r²SCAN", "starting_structure": "a calculated one from the Alexandria database"}, "ground_state": {"method": "r²SCAN", "program": "dft", "energy_above_hull_meV_per_atom": 49, "band_gap_eV": 3.15, "band_gap_with_spin_orbit_eV": 2.91, "magnetic_order": "none"}, "notes_on_the_results": {"notes": ["The remaining notes are on the crystal's structure and ground state.", "Another structure of this formula, one from Alexandria in space group P2_1/c, lies 6 meV per atom below the crystal."]}, "run_times": {"this_property": ["HSE06 single point with band energies (10 atoms, 3×3×3 k-mesh, bands at 3 k-points): 16 s on 16 vCPUs (Intel Xeon).", "HSE06 single point (10 atoms, 16 k-points): 4 s on 16 vCPUs (AMD EPYC).", "HSE06+SOC single point (10 atoms, 16 k-points): 48 s on 16 vCPUs (Intel Xeon).", "Together these used 18 vCPU-minutes."]}}